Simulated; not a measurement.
{"title": "A matched pair for the selective deposition of Ru: RuO₄, with HexSH as the inhibitor, on TiN(100) and on Si₃N₄", "precursor": "RuO₄ [ruthenium tetroxide]", "inhibitor": "HexSH [hexanethiol]", "co-reactant": "H₂ [hydrogen]", "series": ["Selective deposition: RuO₄ [ruthenium tetroxide], after each inhibitor, on two surfaces. The first is bare TiN(100), and the second is amorphous Si₃N₄ with 4.3 NH₂ and 4.3 NH per nm²"], "method": "Plane-wave PAW DFT, on periodic slabs. Learned potentials quenched any glass and proposed the poses and paths, and r²SCAN+rVV10 refined the lowest, so it gives the structures, bond lengths and charges. The other functionals' energies are single points on those structures, with hybrids only where the slab has a gap. A lower pose or path may exist, and only a few sorts of first reaction were searched. On a layer those were up to three sorts at what is left of the surface, and one attack on the inhibitor.", "known_errors": "Such calculations failed our test of whether they predict a measured selectivity. A kinetic rule, which we fixed beforehand, turned their energies into a call of growth on one surface, on the other, or with no selectivity. It was right for 22 of 50 published cases (44%), where always saying “no selectivity” is right for 25. Of the 25 selective cases it got 6 and had 3 backwards, and it called 9 of the other 25 selective. Where all the functionals agreed it was right for 19 of 38. On 24 further cases it got 11, as does that same guess. This tests the slabs, the energies and that rule together, and says nothing of any one energy's accuracy. The simpler comparisons of rates that are given here weren't tested themselves, and neither they nor the methods' agreement should be read as a forecast of whether or where a film grows. Each surface is one small, ideal patch, which is taken to stay as it is. A rate is that of the most reactive site that was found, however scarce, so a face with few such sites can seem as reactive as one with many. Steps, grain boundaries, dirt, later reactions, the precursor's decomposition in the gas and the growth of nuclei are left out, so a ratio of first steps' rates isn't a film's selectivity. This method's transition states missed our check against measurements: r²SCAN+rVV10 put 18 of 19, mostly of small molecules on silicon and metals, lower against the gas than experiments do, and was off by 0.38 eV on average (76% of their mean size, or 3.7 decades in a rate at 250 °C), and rev-vdW-DF2 by 0.30 eV (59%). A second check judged r²SCAN+rVV10's mean errors by pass marks that we fixed beforehand. Its measurements are mostly of small molecules, and its desorptions mostly of weakly bound ones, near 200 K. The 55 free-energy barriers to desorption from metals were 22% off, mostly too high, which passes, but is no better than guessing one value for all (rev-vdW-DF2 was 30% off, mostly too low, and misses). Without Au and Ag r²SCAN+rVV10's error is 32%, which would miss. The 31 on bare oxides and graphite were 18% off, which passes (rev-vdW-DF2 was 29% off, and misses). The 20 prefactors of desorption were 1.5 decades off, mostly too high, which only just passes, but is no better than guessing one value for all. The 16 free-energy barriers to a first reaction on metals were 26% off, mostly too low, which misses (rev-vdW-DF2 was 26% off, mostly too low, and misses). The 14 free-energy barriers to a layer's decomposition on metals were 51% off, mostly too high, which misses, and is no better than guessing one value for all (rev-vdW-DF2 was 50% off, and misses). The worst was four times too high, in a perfect layer that left its fragments no free site, and 3 more layers gave no value. The 10 chances that a precursor reacts at a collision were 4.2 decades off, too high in 8, which misses, and is no better than guessing one value for all (rev-vdW-DF2 was 4.0 decades off, too high in 8, and misses). About half of those references are our estimates from the dose that saturates a face, whereas the calculation is for its best site. The 12 chances that H₂ or CH₄ reacts at a collision with a metal were 1.6 decades off, too high in 12, which passes (rev-vdW-DF2 was 1.0 decades off, too high in 10, and passes). The 43 full layers' densities were 27% off, which misses. On metals the outcome was right for 42 of 43 molecules that react on heating, and 18 of 27 that leave whole, which misses. Another 5 of its slowest cases hadn't ended. No rate was checked for a precursor of Mo, Ru or Hf, on a native oxide, or for any precursor on a layer. The Si₃N₄ slab isn't in its lowest form. The values here count from the slab as it was prepared, unless they say otherwise.", "definitions": "Energies are electronic ones, in eV, with no zero-point term. A binding energy, a top and a reaction energy count from the surface and the molecule apart, and are negative where they lie lower. A reaction's top is its highest saddle, or what stands in for one, and its products may lie higher still. Its barrier is that top above the whole molecule's bound state, as it's given. No barrier was searched between that state and the gas or a path's start, so the desorption barrier is taken as the binding's size. A reaction's values are those of the site where its path was followed, and its product may lie lower at another. A table of the fastest reaction's rates takes each method's own fastest at each temperature. But on a layer each reaction's way in from the gas was followed too, and gives the top where it's the harder step. A layer's loss counts from the intact layer, with any co-reactant apart. It's that of one of the better-held molecules, so a weaker one may go sooner, and the last ones later. A method that has no value for it is given r²SCAN+rVV10's in the fates. Those and the uptakes are a freshly dosed layer's, before any co-reactant. A star marks what is bound to the surface, and ·H a molecule or ligand that has taken up a hydrogen.", "rates": {"about": "Rates are by transition-state theory, from each named method's energies on r²SCAN+rVV10's structures, with a value for each temperature. The spread is the range of the methods' logarithms. rev-vdW-DF2 and optB88-vdW are close kin, so their agreement shows little. Gases are ideal, with their translation, rigid rotation, symmetry number and spin. Calculated vibrations are r²SCAN+rVV10's harmonic ones, of the whole molecule and of the surface's light atoms that it engages. A small imaginary one counts as real, and any under 50 cm⁻¹ is raised to that. Vibrations from the clean face are r²SCAN+rVV10's harmonic ones for the same sort of state without the inhibitor, so they leave out any entropy that crowding takes. Estimated vibrations come from a rule of ours, which turns a gas's rigid motions into soft vibrations and is fitted to calculated ones, so their prefactors are only typical ones. On 919 calculated states, most of them outside that fit, it misses the free energy's thermal part by 12% on average (about 13-fold in a rate at 280 °C), and by far more with bulky ligands, so it's shifted to match a like calculated state where there is one. Every site is taken to cover 0.2 nm², to match the calculated one, to ignore its neighbours and to trap each molecule that strikes it while it's empty. Desorption follows from that by detailed balance. “At once” marks a constant over kT/h, about 10¹³ s⁻¹, where this theory fails and no spread is given. A reaction's rate is how fast an unreacted site is converted for good, if that were its only reaction. A product can fall back until its by-product leaves, or until a further step uses it up, which is assumed to take a second. Only the time that a site spends unreacted is counted, so a rate can exceed that step's. A layer's group that leaves as a molecule counts as lost only once it's in the gas. An H atom that splits off an arriving molecule on a metal is assumed not to return. The rate includes the wait for a molecule, so it can't exceed the collisions, and methods that all reach that limit may still differ on the barrier. Tunnelling, other conformers and a weakly bound molecule's free gliding are left out, so the spread isn't the whole error. These are single steps on an ideal face, and not rates of growth.", "celsius": [150, 250, 350], "pressures_Pa": {"inhibitor": 100, "co-reactant": 100}}, "surfaces": {"TiN(100)": {"is": "bare TiN(100)", "work_function_eV": {"r²SCAN+rVV10": 2.79}}, "Si₃N₄": {"is": "amorphous Si₃N₄ with 4.3 NH₂ and 4.3 NH per nm²", "note": "This is one patch of 1.2 nm² of one glass, whose sites differ from each other and from other patches'. Its top has tetrahedra that share an edge, which may be unusually reactive.", "slab's_band_edges_from_the_vacuum_eV": {"r²SCAN+rVV10": {"highest_filled": -4.53, "lowest_empty": -0.76}, "HSE06-D3(BJ)": {"highest_filled": -5.15, "lowest_empty": -0.75}}}}, "precursor_on_the_clean_surfaces": {"TiN(100)": {"cell": "1.16 nm², 104 atoms before the gas, 3×3 k-points and 540 eV", "doubts": ["Some of these results are doubtful; see the notes after them."], "whole_molecule": {"held_by": "4 bonds between its O and the face's Ti and 1 bond between its Ru and the face's N", "shortest_distances_Å": {"its O to the face's Ti": 1.73, "its Ru to the face's N": 1.98}, "its_most_stretched_bond": "Ru–O, by 22%", "bader_charge_of_the_bound_molecule_e": -2.63, "binding_energy_eV": {"r²SCAN+rVV10": -8.75, "rev-vdW-DF2": -7.29, "optB88-vdW": -7.72, "spread": "1.46 eV (17%)"}, "vibrations": "calculated", "desorption": {"log10_rate_constant_per_second": {"r²SCAN+rVV10": [-85.8, -66.1, -52.7], "rev-vdW-DF2": [-68.4, -51.9, -40.8], "optB88-vdW": [-73.5, -56.1, -44.3], "spread": [17.4, 14.2, 11.9]}}}, "fastest_reaction_by_r²SCAN+rVV10_at_250_C": {"equation": "RuO₄ → RuO₂* + O* + O*, in which further bonds part too", "doubts": ["Some of these results are doubtful; see the notes after them."], "sort": "scission of its Ru–O bond", "lengths_at_its_top_Å": {"Ru–O, parting": 2.93}, "bader_charge_of_the_gas's_atoms_at_its_end_e": -3.13, "reaction_energy_eV": {"r²SCAN+rVV10": -7.85, "rev-vdW-DF2": -6.43, "optB88-vdW": -6.95, "spread": "1.42 eV (18%)"}, "vibrations": "calculated", "notes_on_the_results": {"doubts": ["By r²SCAN+rVV10 at 250 °C its product mostly falls back, so its rate rests on the assumed further step, and would be higher if that is quicker.", "One of its bonds parts where no saddle was located, so its saddle is that of another stage.", "Bonds other than its own changed too, and the energies include that."]}}, "notes_on_the_results": {"doubts": ["The bound molecule has a bond far longer than in the gas (Ru–O, by 22%), so it's only loosely called whole."]}}, "Si₃N₄": {"cell": "1.16 nm², 105 atoms before the gas, 1×1 k-points and 540 eV", "doubts": ["Some of these results are doubtful; see the notes after them."], "whole_molecule": {"held_by": "2 bonds between its O and the face's Si and 2 bonds between its Ru and the face's N", "shortest_distances_Å": {"its O to the face's Si": 1.71, "its Ru to the face's N": 2.25}, "its_most_stretched_bond": "Ru–O, by 12%", "bader_charge_of_the_bound_molecule_e": -1.37, "binding_energy_eV": {"r²SCAN+rVV10": -1.02, "rev-vdW-DF2": -0.7, "optB88-vdW": -0.89, "HSE06-D3(BJ)": -0.78, "spread": "0.32 eV (31%)"}, "vibrations": "calculated", "desorption": {"log10_rate_constant_per_second": {"r²SCAN+rVV10": [6.9, 9.0, 10.4], "rev-vdW-DF2": [10.8, 12.2, 13.1], "optB88-vdW": [8.5, 10.3, 11.5], "HSE06-D3(BJ)": [9.8, 11.4, 12.4], "spread": [3.9, 3.2, 2.7]}}}, "fastest_reaction_by_r²SCAN+rVV10_at_250_C": {"equation": "RuO₄ → RuO₄*, with new covalent bonds", "doubts": ["Some of these results are doubtful; see the notes after them."], "sort": "a reaction in which the face's Si–N bond parts", "lengths_at_its_top_Å": {"Si–N, parting": 2.58, "O–N, forming": 2.94, "O–Si, forming": 3.66}, "bader_charge_of_the_gas's_atoms_at_its_end_e": -1.26, "reaction_energy_eV": {"r²SCAN+rVV10": -1.44, "rev-vdW-DF2": -0.91, "optB88-vdW": -1.12, "HSE06-D3(BJ)": -1.99, "spread": "1.08 eV (75%)"}, "vibrations": "calculated and estimated", "notes_on_the_results": {"doubts": ["Its top has no imaginary vibration among the atoms that were moved, so it's very flat, or needs more of the face to move.", "Its reaction energy is that of a lower form of the product, to which no way was calculated."]}}, "other_reactions": [{"equation": "N–H* + RuO₄ → N–RuO₃(OH)*", "doubts": ["Some of these results are doubtful; see the notes after them."], "r²SCAN+rVV10": {"reaction_energy_eV": -0.33}, "notes_on_the_results": {"doubts": ["At 250 °C its product mostly falls back.", "The total spin changes on its way, and that crossing wasn't calculated.", "A path with a saddle 0.94 eV lower was passed over, for its poorer product or its other stages."]}}], "notes_on_the_results": {"doubts": ["In r²SCAN+rVV10 both the bound molecule and the face have gained spin, so an electron has probably moved between them, and the binding includes that.", "D3's coefficients for Ru switch near these structures, by a step of about 0.11 eV for each such atom, so HSE06-D3(BJ)'s values are less sure.", "The program warned of the electronic state or energy of the bound molecule (changed order)."]}}}, "inhibitor_on_the_clean_surfaces": {"TiN(100)": {"cell": "1.16 nm², 104 atoms before the gas, 3×3 k-points and 510 eV", "doubts": ["Some of these results are doubtful; see the notes after them."], "whole_molecule": {"held_by": "1 bond between its S and the face's Ti", "shortest_distances_Å": {"its S to the face's Ti": 2.69}, "bader_charge_of_the_bound_molecule_e": -0.07, "binding_energy_eV": {"r²SCAN+rVV10": -1.31, "rev-vdW-DF2": -1.12, "optB88-vdW": -1.32, "spread": "0.20 eV (15%)"}, "vibrations": "calculated", "desorption": {"log10_prefactor_per_second_at_250_C": 18.5, "log10_rate_constant_per_second": {"r²SCAN+rVV10": [3.9, 6.7, 8.6], "rev-vdW-DF2": [6.1, 8.5, 10.1], "optB88-vdW": [3.8, 6.6, 8.5], "spread": [2.3, 1.9, 1.6]}}}, "fastest_reaction_by_r²SCAN+rVV10_at_250_C": {"equation": "HexSH → C₆H₁₃S* + H*, by S–H scission, with the H going to the face's N", "doubts": ["Some of these results are doubtful; see the notes after them."], "sort": "scission of its S–H bond at the face's N", "lengths_at_its_top_Å": {"S–H, parting": 1.56, "H–N, forming": 1.45}, "bader_charge_of_the_gas's_atoms_at_its_end_e": -0.29, "vibrations": "calculated", "log10_prefactor_per_second_at_250_C": 12.8, "notes_on_the_results": {"doubts": ["By r²SCAN+rVV10 at 250 °C its H could return within a second, so its rate holds only if that H is carried off."]}}, "other_reactions": [{"equation": "HexSH → C₆H₁₃S* + H*, by S–H scission, on the face's metal atoms", "doubts": ["Some of these results are doubtful; see the notes after them."], "notes_on_the_results": {"doubts": ["On its path the molecule comes near its periodic image, so the values include that contact.", "Its reaction energy is that of a lower form of the product, to which no way was calculated."]}}, {"equation": "HexSH → SH* + C₆H₁₃*", "doubts": ["Some of these results are doubtful; see the notes after them."], "notes_on_the_results": {"doubts": ["On its path the molecule comes near its periodic image, so the values include that contact."]}}], "notes_on_the_results": {"doubts": ["The bound molecule comes within 2.3 Å of its periodic image, so its energy includes that contact."]}}, "Si₃N₄": {"cell": "1.16 nm², 105 atoms before the gas, 1×1 k-points and 510 eV", "whole_molecule": {"held_by": "1 hydrogen bond between its H and the face's N and 1 hydrogen bond between its S and the face's H", "shortest_distances_Å": {"its H to the face's N": 2.12, "its S to the face's H": 2.48}, "bader_charge_of_the_bound_molecule_e": -0.03, "binding_energy_eV": {"r²SCAN+rVV10": -0.86, "rev-vdW-DF2": -0.8, "optB88-vdW": -1.03, "HSE06-D3(BJ)": -1.02, "ωB97M-V": -0.9, "spread": "0.23 eV (27%)"}, "vibrations": "calculated", "desorption": {"log10_prefactor_per_second_at_250_C": 17.9, "log10_rate_constant_per_second": {"r²SCAN+rVV10": [8.8, 10.5, 11.7], "rev-vdW-DF2": [9.4, 11.1, 12.1], "optB88-vdW": [6.8, 8.9, 10.3], "HSE06-D3(BJ)": [6.9, 9.0, 10.4], "ωB97M-V": [8.2, 10.1, 11.3], "spread": [2.6, 1.8]}}}, "fastest_reaction_by_r²SCAN+rVV10_at_250_C": {"equation": "NH₂* + HexSH → C₆H₁₃S* + NH₃", "sort": "condensation of its S–H with the face's N–H group", "lengths_at_its_top_Å": {"S–H, parting": 2.35, "H–N, forming": 1.02, "Si–S, forming": 2.83}, "reaction_energy_with_the_by_product_in_the_gas_eV": {"r²SCAN+rVV10": -0.37, "rev-vdW-DF2": -0.38, "optB88-vdW": -0.53, "HSE06-D3(BJ)": -0.55, "ωB97M-V": -0.42, "spread": "0.18 eV (49%)"}, "desorption_barrier_of_the_by_product_eV": {"r²SCAN+rVV10": 0.55, "rev-vdW-DF2": 0.52, "optB88-vdW": 0.58, "HSE06-D3(BJ)": 0.56, "ωB97M-V": 0.54, "spread": "0.06 eV (11%)"}, "vibrations": "calculated", "log10_prefactor_per_second_at_250_C": 11.5}, "other_reactions": [{"equation": "HexSH → C₆H₁₃S* + H*, by S–H scission, opening one of the face's Si–N bonds", "notes_on_the_results": {"doubts": ["At 250 °C its product mostly falls back."]}}]}}, "inhibitor_layers": {"TiN(100)": {"form": "a layer of C₆H₁₃S from HexSH, held by S–Ti bonds (HexSH → C₆H₁₃S* + ½ H₂)", "doubts": ["Some of these results are doubtful; see the notes after them."], "molecules_per_nm2": 5.6, "height_Å": 9.9, "bonds_to_the_face": {"S–Ti": {"for_each_molecule": 2.0, "mean_Å": 2.61}}, "share_of_the_face_hidden_from_above": 1.0, "widest_opening_from_above_Å": 0.0, "widest_opening_with_one_missing_Å": 1.3, "energy_of_adding_the_first_eV": {"r²SCAN+rVV10": -1.79, "rev-vdW-DF2": -1.51, "optB88-vdW": -1.72, "spread": "0.28 eV (16%)"}, "loss_by_heat": {"equation": "2 C₆H₁₃S* → C₁₂H₂₆S* + S*", "doubts": ["Some of these results are doubtful; see the notes after them."], "reaction_energy_eV": {"r²SCAN+rVV10": 1.03, "rev-vdW-DF2": 1.02, "optB88-vdW": 0.97, "spread": "0.06 eV (6%)"}, "vibrations": "calculated and estimated", "log10_rate_of_crossing_its_top_per_molecule_per_second": {"r²SCAN+rVV10": [-11.3, -6.6, -3.3], "rev-vdW-DF2": [-10.1, -5.6, -2.5], "optB88-vdW": [-9.2, -4.8, -1.9], "spread": [2.1, 1.8, 1.4]}, "notes_on_the_results": {"doubts": ["By r²SCAN+rVV10 at 250 °C its product mostly falls back, so its rate of crossing is an upper limit on its decomposing by this path.", "A stretch of its way has no located saddle, and a higher one may lie there.", "Bonds other than its own changed too, and the energies include that.", "In 2 C₆H₁₃S* → C₁₂H₂₆S* + S* nothing was followed to the gas. Its products lie where the path ended, which may be far above their lowest places. So the molecule may decompose nearly as fast as it crosses that top."]}}, "loss_by_H₂": {"equation": "C₆H₁₃S* + H₂ → HexSH + H* (one of its paths)", "doubts": ["Some of these results are doubtful; see the notes after them."], "note": "In r²SCAN+rVV10 its top is crossed far faster than this, and the rate is set by the escape of what leaves.", "reaction_energy_with_the_by_product_adsorbed_eV": {"r²SCAN+rVV10": 0.99, "rev-vdW-DF2": 1.02, "optB88-vdW": 0.99, "spread": "0.03 eV (3%)"}, "reaction_energy_with_the_by_product_in_the_gas_eV": {"r²SCAN+rVV10": 2.23, "rev-vdW-DF2": 2.02, "optB88-vdW": 2.37, "spread": "0.35 eV (16%)"}, "vibrations": "calculated", "log10_rate_per_molecule_per_second": {"r²SCAN+rVV10": [-15.4, -10.4, -7.1], "rev-vdW-DF2": [-12.9, -8.6], "optB88-vdW": [-17.0, -11.7, -8.1]}, "notes_on_the_results": {"doubts": ["A stretch of its way has no located saddle, and a higher one may lie there.", "This is of H₂'s binding. No bound state of the whole molecule was found."]}}, "notes_on_the_results": {"doubts": ["The program warned of the cell with 11 molecules (density in vacuum)."]}}, "Si₃N₄": {"form": "a layer of C₆H₁₃S and H from HexSH, held by S–Si bonds, in which each molecule has opened one of the face's own bonds (HexSH → C₆H₁₃S* + H*)", "doubts": ["Some of these results are doubtful; see the notes after them."], "molecules_in_the_cell": 3, "molecules_per_nm2": 2.6, "height_Å": 6.6, "bonds_to_the_face": {"S–Si": {"for_each_molecule": 1.0, "mean_Å": 2.17}}, "share_of_the_face_hidden_from_above": 0.83, "widest_opening_from_above_Å": 3.3, "widest_opening_with_one_missing_Å": 3.1, "face's_protons_left_in_the_cell": {"N–H": 18}, "energy_of_adding_the_first_eV": {"r²SCAN+rVV10": -1.61, "rev-vdW-DF2": -1.46, "optB88-vdW": -1.68, "HSE06-D3(BJ)": -1.76, "ωB97M-V": -1.62, "spread": "0.30 eV (19%)"}, "notes_on_the_results": {"doubts": ["By r²SCAN+rVV10 this form wouldn't be taken up in 100 s at 100 Pa and then stay for a second, between 100 and 300 °C, so the layer may not form.", "Its first molecule's energy is -1.61 eV in r²SCAN+rVV10, where the separate calculation of its reactions on the clean face gave -0.88, at another site or in another pose or cell."]}}}, "precursor_on_a_full_layer": {"TiN(100)": {"cell": "1.78 nm², with 360 atoms in the slab and its layer, 2×2 k-points and a cutoff of 540 eV", "whole_molecule": {"held_by": "no bond or hydrogen bond, going by distances", "shortest_distances_Å": {"its O to an inhibitor's H": 2.34}, "height_of_its_Ru_above_the_undisturbed_layer's_highest_heavy_atom_Å": 2.1, "bader_charge_of_the_bound_molecule_e": -0.36, "binding_energy_eV": {"r²SCAN+rVV10": -0.57, "rev-vdW-DF2": -0.43, "optB88-vdW": -0.59, "spread": "0.16 eV (28%)"}, "vibrations": "estimated", "desorption": {"log10_prefactor_per_second_at_250_C": 15.4, "log10_rate_constant_per_second": {"r²SCAN+rVV10": [9.9, 11.0, 11.7], "rev-vdW-DF2": [11.6, 12.3, 12.8], "optB88-vdW": [9.7, 10.8, 11.5], "spread": [1.9, 1.5, 1.3]}}}}, "Si₃N₄": "It wasn't calculated, since this layer isn't shown to stay at any of these temperatures, by any of the methods."}, "precursor_on_a_layer_with_one_molecule_missing": {"Si₃N₄": "It wasn't calculated, since this layer isn't shown to stay at any of these temperatures, by any of the methods."}, "comparison": {"about": "These are calculated steps on ideal slabs, and no forecast of whether or where a film grows, even where the methods agree. A rule that we built on such steps called 22 of 50 published cases of selective deposition rightly (44%), where always saying “no selectivity” gets 25. What follows comes from the same states as the rates above. The precursor's uptake is how often an empty site gains it for at least a second. Where the bound molecule stays that long, every collision is assumed to count, less any that a calculated saddle before that state turns back. Otherwise it's the collisions times the chance of its likeliest reaction that leaves its central atom there. It has a range where a product can fall back or carry that atom off, or where the whole molecule, if it ignored its neighbours, would fill most sites but leaves within a second, as the further step that uses that state up takes a second or no time. Where r²SCAN+rVV10 has a by-product leave within that second, its calculated exit is the further step, and gives no range. By our own criterion the inhibitor stays where a lone molecule takes the layer's form within 100 s at 100 Pa, and then can't return to the gas within a second. A form that loses an H to a metal, or an acidic one to a bare metallic nitride's N or a metal's adsorbed O (whose hop to the metal is assumed), stays instead unless it's over 0.2 eV uphill in free energy, with that H adsorbed or gone as H₂ at 0.1 Pa, and always where we lack the H's energy. The layer is then taken to be complete, unless heat removes one of its molecules, or takes one over the top of a scission on a metal (other than a β hydrogen's), within a second, which may only thin it, and the precursor then has no rate. Nor has it where a form that wouldn't last crosses such a top, or loses one of two fragments other than H, sooner than it returns to the gas. Otherwise, where no form stays the surface is taken to be clean, though a few molecules may still break there, and where only another form does, whose layer wasn't calculated, the precursor has no rate. A layer is full by our own cut-off on what a further molecule gains, and a missing molecule's site is as it was before the inhibitor came. Further bonds, cross-links and reactions of a molecule's leftover ligands are left out, and only a few sorts of loss were searched. A form that has given off a by-product is assumed not to return, though on a hydroxylated oxide it might, by taking a neighbouring OH's proton.", "the_inhibitor's_fate": {"TiN(100)": {"r²SCAN+rVV10": ["stays", "stays", "stays"], "rev-vdW-DF2": ["stays", "stays", "stays"], "optB88-vdW": ["stays", "stays", "stays"]}, "Si₃N₄": {"r²SCAN+rVV10": ["has no known fate (its layer's energies and a lone molecule's disagree)", "has no known fate (its layer's energies and a lone molecule's disagree)", "doesn't stay"], "rev-vdW-DF2": ["has no known fate (its layer's energies and a lone molecule's disagree)", "has no known fate (its layer's energies and a lone molecule's disagree)", "doesn't stay"], "optB88-vdW": ["has no known fate (its layer's energies and a lone molecule's disagree)", "has no known fate (its layer's energies and a lone molecule's disagree)", "stays in another form"], "HSE06-D3(BJ)": ["has no known fate (its layer's energies and a lone molecule's disagree)", "has no known fate (its layer's energies and a lone molecule's disagree)", "doesn't stay"], "ωB97M-V": ["doesn't stay by the paths that were found", "doesn't stay by the paths that were found", "doesn't stay"]}}, "log10_of_the_precursor's_uptake_on_TiN(100)_over_that_on_Si₃N₄": {"without the inhibitor": {"r²SCAN+rVV10": ["7.5 to 10.4", "6.9 to 9.2", "6.4 to 8.4"], "rev-vdW-DF2": [9.5, 9.0, "7.8 to 10.1"], "optB88-vdW": [7.9, 7.3, "6.7 to 8.4"], "spread": [2.5, 2.1, 1.7]}}, "at_250_C": {"the inhibitor": "By r²SCAN+rVV10, on TiN(100) the inhibitor stays, and on Si₃N₄ it has no known fate (its layer's energies and a lone molecule's disagree). On TiN(100) the layer's form lasts only if the H that it loses is carried off. On Si₃N₄ the inhibitor would react in about 10^3.7 s, so a longer dose or a slightly lower barrier would leave some of it. By ωB97M-V, on Si₃N₄ it doesn't stay by the paths that were found.", "without the inhibitor": "By r²SCAN+rVV10, on TiN(100) the precursor binds by 8.8 eV and stays, and is assumed to be taken up at every collision, which is an upper limit, as any barrier on its way in is left out. On TiN(100) its bound state already has a bond far longer than in the gas, and so is partly reacted. On Si₃N₄ the precursor is taken up by reacting (RuO₄ → RuO₄*, with new covalent bonds), at about 10^-5 s⁻¹, or at about 10^-3 s⁻¹ if the product of another path (N–H* + RuO₄ → N–RuO₃(OH)*), which can fall back, is used up at once. Its calculated uptake is at least tenfold faster on TiN(100) by all 3 methods."}}, "run_times": {"about": "Measured hours of all the calculations that this pair draws on, most of which other records share. A card is a GPU.", "programs": ["dft", "dft", "PET-MAD-S 1.6.0", "dft-python", "simple-dftd3 1.7"], "r²SCAN+rVV10": {"core_hours": 3378.9}, "rev-vdW-DF2": {"core_hours": 325.49}, "optB88-vdW": {"core_hours": 318.5}, "HSE06-D3(BJ)": {"core_hours": 1.6, "card_hours": 0.14}, "ωB97M-V": {"core_hours": 3.02, "card_hours": 0.13}, "searches, and other runs": {"core_hours": 1338.51, "card_hours": 0.29}}}